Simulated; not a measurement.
{"series": "Guests put into the same voids of amorphous WSi₂, in which only the guest changes", "guest": "Mg", "host": "amorphous WSi₂", "what": "One extra Mg atom, put in turn into each cell's roomiest void and the roomiest that lies 4.5 Å or more from that, and the lowest way that was found out of the place in which it comes to rest. That can be the site of a host atom, which it has pushed away. These are single hops, often uphill or with neighbours moving too, and not a path across the film.", "method": "Plane-wave PAW DFT in our DFT code, in neutral cells at the host's own lattice, with a Gaussian smearing of 0.1 eV and no vibrational terms. r²SCAN relaxed the atoms to about 0.025 eV/Å, and ran climbing-image elastic bands to 0.06, at the one k-point (¼, ¼, ¼) and without the program's default test that a top has only one unstable direction. Its energies are single points with a search for lower electronic states, on a shifted 2×2×2 mesh, with a smooth cutoff centred on 510 eV, and are extrapolated to no smearing. PBEsol and RPBE have the same structures, scaled to the host's volume in that functional, with no relaxation or search of their own, so a very low barrier can come out negative. They start from r²SCAN's state, or for a foreign guest from V to Ni afresh, with a moment on it.", "search": "The learned potential PET-MAD-S 1.6 let the guest fall, up to six times, to any lower state that it found within 2 Å or behind a barrier under 0.3 eV. It then pulled it in up to 16 directions until it rested in a well 2 Å or more away, and relaxed up to six of those paths. r²SCAN ran up to four of the lowest. From r²SCAN's start, another learned potential then made bands to up to 32 points around the guest, and r²SCAN ran up to three of the lowest. Where r²SCAN met a lower start, both searches proposed again from there, for up to six rounds in all. r²SCAN's lowest band from the last start that moves the guest 1.8 Å or more is given, with any that ends in a well preferred.", "definitions": "The solution energy is the cell's with the guest, less the host's and that of an atom of the guest's element. Where the host relaxed to a lower state once the guest was taken out, that state is the reference (host_settled_by_eV). The barrier is the path's top over its start, and the top over the element is the sum of those two. Any settling of the glass along the path counts in its top and end. An element's reference is its crystal, relaxed in each functional: hexagonal close-packed Mg. A rate is (kT/h) exp(−barrier/kT), with that prefactor assumed, for a guest that is already at the start. It ignores the hop back, and so is no rate of diffusion. Neighbours lie within 0.45 Å of the sum of the two covalent radii. Charges and volumes are Bader's, and are null where the program warned of unstable basins at or beside the guest, and for Be, whose charges proved erratic. Moments are Hirshfeld's, and in a host that is otherwise no magnet a small one on the cell alone may be an artefact. atoms_near lists those within 3.6 Å of the guest, by their x, y and z from it in Å. band is at the one k-point, and gives each image's distance of the guest from its start in Å, and its energy in eV. Of the other bands, an unfinished one was usually stopped as too high, so its top is no saddle, and one to no well ends under 0.05 eV below its top. band's_warnings are the program's own codes. estimated_change_at_a_relaxed_volume_eV comes from the pressures and the bulk modulus, and isn't included in any value.", "lab_check": "This missed its check. It rests on three loose measurements of Cu's activation energy, with a mark of 25% on average. The last probably includes the energy of solution, and our mean top over the element is 58% under it. We found no value that we could use for amorphous Ta–N, Ta–Si–N, Ti–Si–N, W–N or a carbide. In 32 scored cases in metallic glasses the same barrier was on average 53% off, and too low in all. So these single hops' barriers and rates shouldn't be taken for those of long-range diffusion. No solution energy was checked.", "known_errors": "Sites differ, so in nitrides and carbides a case's mean solution energy has a standard error of about 0.24 eV (34% of its typical size), and its mean barrier one of 0.23 eV (18%). In other hosts those are 0.16 eV (26%) and 0.18 eV (16%). A missed path leaves a barrier too high, and a missed site leaves a solution energy too high and usually its barrier too low. A settling of the glass that no run exposed counts as binding, and leaves a solution energy too low. The later rounds of the search lowered the first round's top by over 0.1 eV in 161 of 791 voids. In 5% of hops the motion across the top is chiefly the host's, so the barrier of the guest's own step may differ. In 15 cases, a search twice as hard from another seed moved 90 solution energies by a mean of 0.24 eV (31% of their mean size): 22 down and 14 up by over 0.1 eV, and at worst by 2.0. It moved 88 barriers by a mean of 0.29 eV (22% of their mean size): 22 down and 24 up by over 0.1 eV, and at worst by 2.5. It moved those 15 cases' mean barriers by a mean of 0.16 eV (12% of their mean size). Going from the one k-point to the mesh moved 1309 barriers of voids and vacancies by a mean of 0.05 eV (5% of their mean size), and a 3×3×3 mesh then moved 16 voids' barriers by a mean of 0.02 eV (1% of their mean size). VASP's r²SCAN, on the same structures, differed from 23 barriers by a mean of 0.005 eV (0.5% of their mean size). The test of a top's order left 13 voids' barriers unchanged, 12 of them in metallic glasses. Three more, in trial cells of nitrides, gave no comparison, as the repeat found a lower start. No larger cell was tried.", "the_host": {"cells": "3 periodic cells with no surface, chosen from four or five for a low energy and no strong Bragg peak, though so small a cell can be partly ordered or demixed. Learned potentials quenched them from the melt (NEP89, under 1 GPa, at about 2 and 10 K/ps). The learned PET-MAD-S 1.6 annealed each briefly and kept whichever of 580 or more local disturbances, swaps of unlike atoms among them, lowered it, and r²SCAN relaxed it to about zero stress. Such a glass can still settle further, and a deposited film can be more porous, less pure or crystalline.", "atoms_in_a_cell": {"Si": 72, "W": 36}, "in_r²SCAN_without_spin": {"density_g_cm3": 9.02, "one_cell's_rough_bulk_modulus_GPa": 180, "states_at_the_Fermi_level_per_eV_and_atom": 0.32, "mean_Bader_charges_e": {"Si": -0.1, "W": 0.2}}}, "over_the_voids": {"solution_energy_eV": {"count": 6, "mean": {"r²SCAN": -0.01, "PBEsol": 0.01, "RPBE": 0.07}, "r²SCAN's_range": [-0.47], "r²SCAN's_standard_error": 0.14, "methods'_agreement_beyond_0.05_eV": {"on_each_member's_sign": {"agree": 5, "disagree": 0, "too_close_to_tell": 1}, "on_each_pair's_order": {"agree": 14, "disagree": 1}}}, "barrier_eV": {"count": 6, "mean": {"r²SCAN": 1.17, "PBEsol": 1.19, "RPBE": 1.07}, "r²SCAN's_range": [0.62, 1.97], "r²SCAN's_standard_error": 0.19, "methods'_agreement_beyond_0.05_eV": {"on_each_member's_sign": {"agree": 6, "disagree": 0}, "on_each_pair's_order": {"agree": 14, "disagree": 1}}}, "top_over_the_element_eV": {"count": 6, "mean": {"r²SCAN": 1.16, "PBEsol": 1.2, "RPBE": 1.14}, "r²SCAN's_range": [0.49, 1.9], "r²SCAN's_standard_error": 0.21, "methods'_agreement_beyond_0.05_eV": {"on_each_member's_sign": {"agree": 6, "disagree": 0}, "on_each_pair's_order": {"agree": 13, "disagree": 1, "too_close_to_tell": 1}}}}, "voids": [{"cell": 1, "solution_energy_eV": {"r²SCAN": 0.01, "PBEsol": 0.29, "RPBE": 0.19}, "barrier_eV": {"r²SCAN": 0.87, "PBEsol": 0.79, "RPBE": 0.78}, "top_over_the_element_eV": {"r²SCAN": 0.88, "PBEsol": 1.08, "RPBE": 0.97}, "end_over_start_eV": {"r²SCAN": 0.73, "PBEsol": 0.65, "RPBE": 0.65}, "log10_of_the_hop's_rate_per_s": {"100 °C": {"r²SCAN": 1.1, "PBEsol": 2.2, "RPBE": 2.4, "spread": 1.3}, "400 °C": {"r²SCAN": 6.6, "PBEsol": 7.2, "RPBE": 7.3, "spread": 0.7}}, "in_r²SCAN": {"start's_distance_from_the_void_Å": 0.4, "at_the_start": {"neighbours": {"Si": {"count": 9, "shortest_Å": 2.5, "mean_Å": 2.75}, "W": {"count": 5, "shortest_Å": 2.97, "mean_Å": 3.15}}, "charge_e": 1.64, "volume_Å³": 5.1, "moment_μB": 0.0}, "host_atoms_displaced_over_1_Å_at_the_start": {"Si": 2}, "rise_in_the_cell's_pressure_on_insertion_GPa": 2.24, "estimated_change_at_a_relaxed_volume_eV": {"solution_energy": -0.14, "barrier": -0.04}, "at_the_top": {"neighbours": {"Si": {"count": 5, "shortest_Å": 2.47, "mean_Å": 2.67}, "W": {"count": 3, "shortest_Å": 2.64, "mean_Å": 2.96}}, "charge_e": 1.59, "volume_Å³": 5.6, "moment_μB": 0.0, "atoms_near": "Si 0.42 -1.26 -2.08; Si 1.97 1.67 -0.07; Si -1.20 -1.97 1.17; W -1.57 0.38 2.08; W 0.73 1.31 -2.37; Si 0.88 1.05 2.49; Si -0.65 2.53 1.14; Si -3.15 -0.39 0.03; Si -2.13 -1.38 -1.94; Si -1.98 1.07 -2.43; Si 0.19 -1.28 3.08; Si 2.64 -0.41 -2.05; W -0.55 -3.24 -0.97; Si 2.50 -1.86 1.68"}, "moving_most_across_the_top": "the guest", "at_the_end": {"neighbours": {"Si": {"count": 7, "shortest_Å": 2.55, "mean_Å": 2.74}, "W": {"count": 3, "shortest_Å": 2.6, "mean_Å": 2.78}}, "charge_e": 1.59, "volume_Å³": 5.3, "moment_μB": 0.0}, "jump_Å": 2.03, "neighbours_left_behind": 8, "other_atoms_that_moved_over_1_Å": ["Si 1.2"], "band": [[0.0, 0.0], [0.2, 0.12], [0.3, 0.38], [0.6, 0.68], [0.9, 0.85], [1.2, 0.89], [1.7, 0.82], [2.0, 0.75]], "other_bands'_tops_eV": ["0.89", "1.71 (unfinished)", "1.89 (unfinished)", "1.98 (unfinished)", "2.37 (unfinished)", "3.39 (unfinished)"], "moved_with_spin": false, "rise_in_the_cell's_pressure_from_start_to_top_GPa": 0.29}}, {"cell": 1, "took_the_site_of_a_host_atom": "Si", "solution_energy_eV": {"PBEsol": 0.42, "RPBE": 0.43}, "barrier_eV": {"r²SCAN": 1.22, "PBEsol": 0.96, "RPBE": 0.85}, "top_over_the_element_eV": {"r²SCAN": 1.63, "PBEsol": 1.37, "RPBE": 1.28}, "end_over_start_eV": {"r²SCAN": 1.04, "PBEsol": 1.01, "RPBE": 0.84}, "log10_of_the_hop's_rate_per_s": {"100 °C": {"r²SCAN": -3.6, "PBEsol": 0.0, "RPBE": 1.4, "spread": 5.0}, "400 °C": {"r²SCAN": 4.0, "PBEsol": 6.0, "RPBE": 6.8, "spread": 2.8}}, "in_r²SCAN": {"start's_distance_from_the_void_Å": 3.0, "at_the_start": {"neighbours": {"Si": {"count": 6, "shortest_Å": 2.54, "mean_Å": 2.72}, "W": {"count": 4, "shortest_Å": 2.9, "mean_Å": 3.06}}, "charge_e": null, "moment_μB": 0.0, "atoms_near": "Si 0.50 2.49 0.15; Si -0.29 -1.78 1.80; Si -0.52 -1.28 -2.24; Si -2.41 -1.24 -0.69; Si 2.33 -0.22 -1.62; W 2.05 -1.84 0.90; Si -1.00 1.82 2.12; Si 2.85 0.52 0.72; W -2.57 -0.15 1.68; W 0.21 0.99 -2.92; W -0.51 -3.10 -0.45; Si -1.77 2.39 -1.45; Si 1.99 -0.09 2.95"}, "host_atoms_displaced_over_1_Å_at_the_start": {"Si": 3}, "rise_in_the_cell's_pressure_on_insertion_GPa": 2.13, "estimated_change_at_a_relaxed_volume_eV": {"solution_energy": -0.12, "barrier": -0.09}, "at_the_top": {"neighbours": {"Si": {"count": 5, "shortest_Å": 2.41, "mean_Å": 2.62}, "W": {"count": 4, "shortest_Å": 2.74, "mean_Å": 3.27}}, "charge_e": 1.59, "volume_Å³": 5.9, "moment_μB": 0.0}, "moving_most_across_the_top": "the guest", "at_the_end": {"neighbours": {"Si": {"count": 5, "shortest_Å": 2.43, "mean_Å": 2.69}, "W": {"count": 4, "shortest_Å": 2.91, "mean_Å": 3.04}}, "charge_e": 1.6, "volume_Å³": 5.6, "moment_μB": 0.0}, "jump_Å": 2.04, "neighbours_left_behind": 7, "other_atoms_that_moved_over_1_Å": ["Si 1.6", "Si 1.3"], "band": [[0.0, 0.0], [0.1, 0.21], [0.2, 0.24], [0.2, 0.13], [0.3, 0.59], [0.5, 0.64], [0.5, 0.67], [0.5, 0.82], [1.2, 1.15], [1.9, 1.12], [2.0, 1.03]], "other_bands'_tops_eV": ["1.15", "1.57 (unfinished)", "1.82 (unfinished)", "1.86 (unfinished)"], "moved_with_spin": false, "rise_in_the_cell's_pressure_from_start_to_top_GPa": 0.66}}, {"cell": 2, "doubts": ["Some of these results are doubtful; see the notes after them."], "solution_energy_eV": {"r²SCAN": -0.47, "PBEsol": -0.61, "RPBE": -0.4}, "barrier_eV": {"r²SCAN": 0.96, "PBEsol": 1.45, "RPBE": 1.19}, "top_over_the_element_eV": {"r²SCAN": 0.49, "PBEsol": 0.84, "RPBE": 0.79}, "end_over_start_eV": {"r²SCAN": 0.72, "PBEsol": 0.88, "RPBE": 0.76}, "log10_of_the_hop's_rate_per_s": {"100 °C": {"r²SCAN": -0.1, "PBEsol": -6.7, "RPBE": -3.2, "spread": 6.6}, "400 °C": {"r²SCAN": 6.0, "PBEsol": 2.3, "RPBE": 4.2, "spread": 3.7}}, "host_settled_by_eV": {"r²SCAN": 0.27}, "in_r²SCAN": {"start's_distance_from_the_void_Å": 0.1, "at_the_start": {"neighbours": {"Si": {"count": 7, "shortest_Å": 2.64, "mean_Å": 2.74}, "W": {"count": 4, "shortest_Å": 2.87, "mean_Å": 3.06}}, "charge_e": 1.63, "volume_Å³": 5.3, "moment_μB": 0.0}, "host_atoms_displaced_over_1_Å_at_the_start": {"Si": 1}, "rise_in_the_cell's_pressure_on_insertion_GPa": 0.84, "estimated_change_at_a_relaxed_volume_eV": {"solution_energy": -0.07, "barrier": -0.08}, "at_the_top": {"neighbours": {"Si": {"count": 7, "shortest_Å": 2.63, "mean_Å": 2.76}, "W": {"count": 4, "shortest_Å": 3.06, "mean_Å": 3.16}}, "charge_e": 1.63, "volume_Å³": 5.6, "moment_μB": 0.0, "atoms_near": "Si 0.64 2.32 -1.05; Si 2.39 -1.07 0.33; Si -2.48 -0.36 0.87; Si 1.21 -1.82 -1.67; Si 0.86 1.98 1.85; Si -2.41 -0.52 -1.44; Si -0.88 -1.69 2.24; W -1.13 0.73 2.75; W -1.38 1.55 -2.32; Si -1.25 -2.70 -0.95; W 1.64 -0.56 2.70; W 2.88 1.50 0.50"}, "moving_most_across_the_top": "Si, 5.2 Å from the guest", "at_the_end": {"neighbours": {"Si": {"count": 8, "shortest_Å": 2.46, "mean_Å": 2.71}, "W": {"count": 3, "shortest_Å": 2.98, "mean_Å": 3.08}}, "charge_e": 1.61, "volume_Å³": 5.3, "moment_μB": 0.0}, "jump_Å": 2.59, "neighbours_left_behind": 6, "other_atoms_that_moved_over_1_Å": ["Si 2.8", "Si 2.6", "Si 2.0", "Si 1.6"], "band": [[0.0, 0.0], [0.3, 0.39], [0.5, 1.02], [0.7, 0.93], [0.6], [0.5, 0.63], [0.2, 0.68], [0.9, 1.06], [2.3, 0.82], [2.5, 1.06], [2.6, 0.81]], "band's_warnings": ["neb_end_point"], "other_bands'_tops_eV": ["1.44 (unfinished)", "2.12 (unfinished)", "2.22 (unfinished)", "2.81 (unfinished)"], "moved_with_spin": false, "rise_in_the_cell's_pressure_from_start_to_top_GPa": 0.65}, "notes_on_the_results": {"doubts": ["The motion across the top is chiefly that of other atoms, so the barrier of the hopping atom's own step may differ."]}}, {"cell": 2, "solution_energy_eV": {"r²SCAN": 0.34, "PBEsol": 0.47, "RPBE": 0.49}, "barrier_eV": {"r²SCAN": 0.62, "PBEsol": 0.34, "RPBE": 0.37}, "top_over_the_element_eV": {"r²SCAN": 0.95, "PBEsol": 0.8, "RPBE": 0.86}, "end_over_start_eV": {"r²SCAN": 0.16, "PBEsol": 0.13, "RPBE": 0.13}, "log10_of_the_hop's_rate_per_s": {"100 °C": {"r²SCAN": 4.6, "PBEsol": 8.3, "RPBE": 7.9, "spread": 3.7}, "400 °C": {"r²SCAN": 8.5, "PBEsol": 10.6, "RPBE": 10.4, "spread": 2.1}}, "in_r²SCAN": {"start's_distance_from_the_void_Å": 1.6, "at_the_start": {"neighbours": {"Si": {"count": 6, "shortest_Å": 2.55, "mean_Å": 2.68}, "W": {"count": 2, "shortest_Å": 2.97, "mean_Å": 2.99}}, "charge_e": 1.61, "volume_Å³": 5.6, "moment_μB": 0.0, "atoms_near": "Si 1.74 -1.87 0.13; Si 1.48 1.99 -1.02; Si -0.84 1.95 1.64; Si -2.56 0.39 0.81; Si -1.51 0.56 -2.20; Si 0.48 -1.67 2.12; W -2.41 -1.41 -1.01; W 1.58 2.10 1.46; Si -1.24 -2.63 0.83; Si 3.05 0.31 -0.17; Si -0.28 -2.66 -1.63; Si 0.96 0.34 3.14"}, "host_atoms_displaced_over_1_Å_at_the_start": {"Si": 1}, "rise_in_the_cell's_pressure_on_insertion_GPa": 1.53, "estimated_change_at_a_relaxed_volume_eV": {"solution_energy": -0.07, "barrier": 0.02}, "at_the_top": {"neighbours": {"Si": {"count": 6, "shortest_Å": 2.52, "mean_Å": 2.68}, "W": {"count": 4, "shortest_Å": 3.08, "mean_Å": 3.29}}, "charge_e": null, "moment_μB": 0.0, "atoms_near": "Si -1.98 0.60 -1.44; Si 1.28 2.19 -0.22; Si 1.30 -1.93 1.12; Si -0.52 -0.81 2.51; Si -0.56 -2.65 -0.88; Si 2.81 0.40 0.65; Si 1.03 0.09 -2.85; Si -2.58 0.26 1.64; W -2.71 -1.44 -0.25; Si -1.03 1.98 2.39; W 0.05 2.36 -2.35; W -1.05 -1.22 -2.94; W 1.37 2.14 2.23; Si -1.43 -2.76 1.58"}, "moving_most_across_the_top": "the guest", "at_the_end": {"neighbours": {"Si": {"count": 9, "shortest_Å": 2.64, "mean_Å": 2.72}, "W": {"count": 4, "shortest_Å": 2.81, "mean_Å": 3.1}}, "charge_e": 1.62, "volume_Å³": 5.0, "moment_μB": 0.0}, "jump_Å": 2.16, "neighbours_left_behind": 4, "other_atoms_that_moved_over_1_Å": ["Si 2.1", "W 1.1", "Si 1.0"], "band": [[0.0, 0.0], [0.1, 0.18], [0.4, 0.54], [0.8, 0.63], [1.3, 0.5], [1.8, 0.32], [1.9, 0.27], [1.9, 0.3], [1.9, 0.31], [2.1, 0.27], [2.2, 0.08]], "other_bands'_tops_eV": ["1.04", "1.87", "1.87", "1.75 (unfinished)", "2.23 (unfinished)"], "moved_with_spin": false, "rise_in_the_cell's_pressure_from_start_to_top_GPa": -0.27}}, {"cell": 3, "barrier_eV": {"r²SCAN": 1.36, "PBEsol": 1.56, "RPBE": 1.34}, "end_over_start_eV": {"r²SCAN": 0.63, "PBEsol": 0.79, "RPBE": 0.57}, "log10_of_the_hop's_rate_per_s": {"100 °C": {"r²SCAN": -5.4, "PBEsol": -8.1, "RPBE": -5.2, "spread": 2.9}, "400 °C": {"r²SCAN": 3.0, "PBEsol": 1.5, "RPBE": 3.1, "spread": 1.6}}, "in_r²SCAN": {"start's_distance_from_the_void_Å": 0.9, "at_the_start": {"neighbours": {"Si": {"count": 5, "shortest_Å": 2.5, "mean_Å": 2.67}, "W": {"count": 4, "shortest_Å": 2.69, "mean_Å": 2.87}}, "charge_e": 1.61, "volume_Å³": 5.1, "moment_μB": 0.0, "atoms_near": "Si 0.80 -1.36 1.94; Si 0.97 2.33 0.27; Si 0.08 1.61 -2.01; W -0.91 -2.52 0.25; Si -2.48 1.10 -0.55; W -0.70 -0.78 -2.61; W 2.69 0.20 1.13; Si 2.54 0.86 -1.24; Si -1.60 -0.70 2.41; W 0.23 1.36 2.73; Si -2.73 -1.22 -0.88; Si 0.94 -2.60 -1.48; Si -2.10 1.65 1.74"}, "host_atoms_displaced_over_1_Å_at_the_start": {"Si": 5, "W": 1}, "rise_in_the_cell's_pressure_on_insertion_GPa": 1.35, "estimated_change_at_a_relaxed_volume_eV": {"solution_energy": -0.05, "barrier": -0.16}, "at_the_top": {"neighbours": {"Si": {"count": 5, "shortest_Å": 2.36, "mean_Å": 2.63}, "W": {"count": 3, "shortest_Å": 2.62, "mean_Å": 2.97}}, "charge_e": 1.59, "volume_Å³": 5.6, "moment_μB": 0.0, "atoms_near": "Si -1.14 -1.68 -1.21; Si 0.84 2.28 -0.66; Si -0.99 0.00 2.39; W 0.89 1.71 1.77; Si 1.76 -1.02 -1.88; Si 1.68 -1.91 1.44; W -2.66 -1.24 0.76; Si -0.31 1.26 -2.89; W -2.53 0.45 -1.98; Si -0.89 3.28 0.88; Si -1.70 2.79 -1.33"}, "moving_most_across_the_top": "the guest", "at_the_end": {"neighbours": {"Si": {"count": 8, "shortest_Å": 2.49, "mean_Å": 2.64}, "W": {"count": 4, "shortest_Å": 2.73, "mean_Å": 3.1}}, "charge_e": 1.61, "volume_Å³": 4.8, "moment_μB": 0.0}, "jump_Å": 4.54, "neighbours_left_behind": 7, "other_atoms_that_moved_over_1_Å": ["Si 1.9", "Si 1.8", "Si 1.4", "Si 1.2", "Si 1.0"], "band": [[0.0, 0.0], [0.2, -0.02], [0.1, 0.06], [0.2, -0.03], [1.0, -0.04], [1.1, 0.61], [2.2, 1.34], [3.8, 1.2], [4.1, 1.19], [4.3, 1.04], [4.5, 0.63]], "band's_warnings": ["neb_end_point"], "other_bands'_tops_eV": ["1.34", "1.34", "1.94 (unfinished)"], "moved_with_spin": false, "rise_in_the_cell's_pressure_from_start_to_top_GPa": 1.37}}, {"cell": 3, "took_the_site_of_a_host_atom": "Si", "solution_energy_eV": {"r²SCAN": -0.07, "PBEsol": -0.17, "RPBE": -0.06}, "barrier_eV": {"r²SCAN": 1.97, "PBEsol": 2.07, "RPBE": 1.91}, "top_over_the_element_eV": {"r²SCAN": 1.9, "PBEsol": 1.9, "RPBE": 1.85}, "end_over_start_eV": {"r²SCAN": 1.65, "PBEsol": 1.79, "RPBE": 1.6}, "log10_of_the_hop's_rate_per_s": {"100 °C": {"r²SCAN": -13.7, "PBEsol": -15.1, "RPBE": -12.9, "spread": 2.2}, "400 °C": {"r²SCAN": -1.6, "PBEsol": -2.4, "RPBE": -1.2, "spread": 1.2}}, "in_r²SCAN": {"start's_distance_from_the_void_Å": 2.2, "at_the_start": {"neighbours": {"Si": {"count": 4, "shortest_Å": 2.68, "mean_Å": 2.81}, "W": {"count": 4, "shortest_Å": 2.83, "mean_Å": 2.94}}, "charge_e": 1.6, "volume_Å³": 5.7, "moment_μB": 0.0, "atoms_near": "Si 0.64 -0.92 -2.44; Si 1.33 -2.45 -0.42; W -2.57 -0.37 1.13; Si 0.76 2.68 -0.65; Si 2.87 -0.12 -0.22; W -0.16 0.27 2.89; Si -1.67 1.96 1.52; W -1.87 -0.87 -2.17; W 1.83 1.14 -2.13; Si -1.59 -2.61 -0.28; Si -0.82 1.50 -2.60; Si 0.70 2.46 1.78; Si 2.28 0.26 2.16; Si -0.93 -2.26 2.08; Si 1.31 -1.97 2.65; Si -3.36 0.81 -0.89"}, "host_atoms_displaced_over_1_Å_at_the_start": {"Si": 2}, "rise_in_the_cell's_pressure_on_insertion_GPa": 1.66, "estimated_change_at_a_relaxed_volume_eV": {"solution_energy": -0.08, "barrier": -0.07}, "at_the_top": {"neighbours": {"Si": {"count": 4, "shortest_Å": 2.39, "mean_Å": 2.58}, "W": {"count": 3, "shortest_Å": 2.62, "mean_Å": 2.77}}, "charge_e": 1.58, "volume_Å³": 5.6, "moment_μB": 0.0}, "moving_most_across_the_top": "the guest", "at_the_end": {"neighbours": {"Si": {"count": 6, "shortest_Å": 2.5, "mean_Å": 2.6}, "W": {"count": 3, "shortest_Å": 2.68, "mean_Å": 2.8}}, "charge_e": 1.59, "volume_Å³": 5.0, "moment_μB": 0.0}, "jump_Å": 3.15, "neighbours_left_behind": 6, "other_atoms_that_moved_over_1_Å": ["Si 2.3", "Si 1.4", "Si 1.1"], "band": [[0.0, 0.0], [0.0, 0.05], [0.1, 0.55], [0.1, 0.92], [0.1, 0.65], [0.1, 0.42], [0.2, 0.62], [0.6, 0.84], [1.4, 1.59], [2.3, 2.11], [3.1, 1.81]], "other_bands'_tops_eV": ["2.40", "1.56 (to no well)", "2.47 (unfinished)", "2.92 (unfinished)", "3.42 (unfinished)"], "moved_with_spin": false, "rise_in_the_cell's_pressure_from_start_to_top_GPa": 0.65}}], "run_times": ["a search for paths on the learned potential PET-MAD-S 1.6 (109 atoms): 4,806 s on 16 vCPUs (AMD EPYC).", "r²SCAN relaxations and elastic bands in our DFT code, for a guest in a void, 15 runs (109 atoms): 26 to 84 s each on one H100.", "searches for saddles and their ends with a learned potential, and not DFT, 6 runs (109 atoms): 59 to 147 s each on one shared H100.", "a search for paths on the learned potential PET-MAD-S 1.6, 3 runs (109 atoms): 1,368 to 2,765 s each on 4 vCPUs (AMD EPYC).", "searches for lower electronic states, and single points in r²SCAN, PBEsol and RPBE, in our DFT code, 8 runs (108 to 109 atoms): 24 to 82 s each on one H100.", "r²SCAN relaxation of an element's crystal in our DFT code (2 atoms): 7 s on 8 vCPUs (AMD EPYC).", "PBEsol relaxation of an element's crystal in our DFT code (2 atoms): 6 s on 8 vCPUs (AMD EPYC).", "RPBE relaxation of an element's crystal in our DFT code (2 atoms): 7 s on 8 vCPUs (AMD EPYC).", "searches for lower electronic states, and single points in r²SCAN, PBEsol and RPBE, in our DFT code, 2 runs (108 atoms): 21 to 27 s each on one H200."]}